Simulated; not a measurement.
{"material": "amorphous Er₀.₆Nb₀.₄O₁.₉ on GaN", "family": "amorphous insulators on GaN and silicon carbide", "design": {"channel": "GaN", "host": "Er", "guest": "Nb", "share": 0.4, "nitrogen": 0}, "what": "one cell of amorphous Er₀.₆Nb₀.₄O₁.₉", "formula": "Er20Nb14O65", "method": "Quenched from the melt with the learned potential PET-MAD, which also gave the vibrations, and relaxed with its cell in r²SCAN (our DFT code). The gap with vibrations is from one snapshot, so its difference from the gap at rest is noisy. A gap is at Γ. It passes over one filled level for every 20 anions, and up to as many empty ones that are spread over fewer than ten atoms. The optical permittivity is from r²SCAN in VASP.", "check_against_measurements": {"summary": "Barriers for holes were compared with 18 photoemission values from three groups, mostly of simple oxides on GaN. A change of insulator within one group's values was 0.63 eV off, against 1.03 eV for predicting no change, but among the metal oxides alone it was hardly better than predicting no change. Barriers for electrons failed the same check (1.6 eV off, no better than no change), and oxynitrides, the interface's own dipole and the other properties are unchecked.", "properties": {"barrier for holes": {"bar": "missed, with an error in a change of 0.63 eV, where 0.5 was allowed and predicting no change gives 1.03", "least_change_taken_as_resolved": "0.65 eV"}}, "failed": {"barrier for electrons": "an error in a change of 1.63 eV, against a bar of 0.50 and 1.60 for predicting no change"}}, "known_limit": "Against 12 measured cases on GaN and SiC, ten of this method's conduction edges were within about 0.8 eV, as often high as low. MgO's was about 3 eV too low, and that of an oxide of Al and Ti 1.5 eV too high. So a change in the barrier for electrons between insulators was no better than predicting none. Where our DFT code holds a lanthanide's 4f shell in the core, it uses pslibrary's PAW files with an added f projector. That projector was set by agreement with VASP, so a repeat in VASP isn't wholly independent.", "caveats": ["The learned potential treated Er as Y. DFT has Er with its 4f shell in the core, so the edges leave out any 4f levels.", "By our own rule, a cell is partly crystallised if its cations' strongest Bragg peak is over half a perfect crystal's. Glassy ones have 0.15 to 0.4 of it, and some lie between.", "The hybrid's gaps of these glasses can miss those of real films by about 2 eV either way. Silica's is 9.9 eV against a measured 8.9 (Afanas'ev and Stesmans, 2000), and MgO's barriers on GaN are 2.3 eV for holes and 0.1 for electrons, against a measured 1.2 and 2.8 (Supardan and colleagues, 2019)."], "quench_ps": 13.8, "partly_crystallised": false, "density_g_cm3": 6.97, "optical_permittivity_zz": 4.201, "gap_ev": {"r2scan": 3.65, "hse06": 4.729, "dielectric_dependent_pbe0": 5.389, "dielectric_dependent_pbe0_with_vibrations": 5.186}, "cations": {"Er": {"anions_around": 6.85, "median_bond_angstrom": 2.292}, "Nb": {"anions_around": 5.571, "median_bond_angstrom": 1.949}}, "largest_force_left_ev_angstrom": 0.044, "structure_from_learned_potential": {"lattice_angstrom": [[11.289, 0.0, 0.0], [0.0, 11.289, 0.0], [0.0, 0.0, 11.289]], "sites_fractional": [["O", 0.856, 0.6844, 0.2513], ["Er", 0.6695, 0.1623, 0.0307], ["Er", 0.0271, 0.7539, 0.2861], ["O", 0.9559, 0.8003, 0.9832], ["O", 0.5664, 0.1483, 0.5096], ["O", 0.4152, 0.9723, 0.7136], ["O", 0.2204, 0.0593, 0.5642], ["Er", 0.1282, 0.6156, 0.7613], ["O", 0.4672, 0.791, 0.9538], ["O", 0.9309, 0.3395, 0.2706], ["Nb", 0.7681, 0.9102, 0.5293], ["O", 0.9332, 0.669, 0.7152], ["O", 0.2824, 0.5866, 0.4629], ["O", 0.7705, 0.9826, 0.8957], ["O", 0.6478, 0.2328, 0.7405], ["Er", 0.8035, 0.0954, 0.7386], ["O", 0.153, 0.7932, 0.1215], ["O", 0.5357, 0.0303, 0.9713], ["Er", 0.5711, 0.9044, 0.8239], ["O", 0.8123, 0.4721, 0.9654], ["O", 0.1266, 0.9092, 0.8105], ["Er", 0.4203, 0.4485, 0.4585], ["O", 0.0987, 0.2061, 0.7479], ["O", 0.3148, 0.6342, 0.7106], ["Nb", 0.8701, 0.9343, 0.0225], ["O", 0.4033, 0.0342, 0.179], ["O", 0.3702, 0.1991, 0.654], ["O", 0.3697, 0.571, 0.1598], ["Nb", 0.3516, 0.1412, 0.0489], ["O", 0.7163, 0.2541, 0.3765], ["Er", 0.529, 0.4396, 0.1188], ["Nb", 0.9897, 0.4341, 0.9696], ["O", 0.5137, 0.4034, 0.6117], ["O", 0.2249, 0.789, 0.3776], ["O", 0.747, 0.4757, 0.4273], ["O", 0.6953, 0.8567, 0.3605], ["O", 0.6895, 0.3087, 0.1555], ["Er", 0.4695, 0.3216, 0.7803], ["O", 0.739, 0.8619, 0.1121], ["O", 0.8185, 0.2161, 0.8959], ["O", 0.2385, 0.716, 0.9118], ["Nb", 0.7516, 0.3606, 0.8453], ["Er", 0.2474, 0.073, 0.7737], ["O", 0.2599, 0.3397, 0.4182], ["O", 0.834, 0.0891, 0.1206], ["Nb", 0.7734, 0.3774, 0.2847], ["Er", 0.8072, 0.6504, 0.0653], ["O", 0.8046, 0.0433, 0.4202], ["Nb", 0.4112, 0.6682, 0.8495], ["Nb", 0.9756, 0.7493, 0.5701], ["O", 0.8631, 0.2564, 0.6388], ["Er", 0.3165, 0.7617, 0.5608], ["O", 0.0594, 0.2743, 0.5026], ["O", 0.6837, 0.5393, 0.1912], ["Nb", 0.0186, 0.3187, 0.6694], ["Nb", 0.4348, 0.0692, 0.5652], ["O", 0.4839, 0.6317, 0.3811], ["O", 0.9345, 0.9274, 0.2167], ["O", 0.0329, 0.0131, 0.0195], ["O", 0.1403, 0.4876, 0.9132], ["Nb", 0.1435, 0.8855, 0.9698], ["Er", 0.0223, 0.1559, 0.1679], ["O", 0.0169, 0.2982, 0.0432], ["Nb", 0.7803, 0.9751, 0.2699], ["O", 0.4114, 0.9179, 0.4803], ["Er", 0.6851, 0.324, 0.5592], ["O", 0.5065, 0.3792, 0.3062], ["Er", 0.1174, 0.4764, 0.4257], ["Er", 0.1914, 0.6049, 0.0699], ["O", 0.9373, 0.851, 0.4426], ["Er", 0.7014, 0.6525, 0.359], ["Er", 0.7321, 0.6525, 0.7357], ["Er", 0.5323, 0.191, 0.3037], ["O", 0.8875, 0.9342, 0.6424], ["O", 0.1649, 0.5905, 0.2662], ["O", 0.7616, 0.7392, 0.5543], ["O", 0.9975, 0.6287, 0.461], ["Er", 0.3002, 0.9563, 0.3205], ["O", 0.1323, 0.7636, 0.6179], ["O", 0.9941, 0.5634, 0.0761], ["Nb", 0.1964, 0.1833, 0.4546], ["O", 0.3481, 0.2037, 0.8899], ["O", 0.2155, 0.1879, 0.1153], ["O", 0.6094, 0.3503, 0.9337], ["O", 0.5297, 0.7217, 0.7375], ["Er", 0.5272, 0.8963, 0.1143], ["O", 0.6617, 0.9705, 0.6457], ["O", 0.2729, 0.9903, 0.9716], ["O", 0.1034, 0.4628, 0.6319], ["O", 0.7153, 0.7206, 0.905], ["O", 0.4722, 0.2453, 0.105], ["O", 0.3651, 0.132, 0.4043], ["O", 0.9431, 0.4045, 0.8027], ["Nb", 0.3368, 0.6647, 0.2991], ["O", 0.725, 0.4614, 0.7138], ["O", 0.1363, 0.098, 0.3276], ["O", 0.6351, 0.0482, 0.2115], ["O", 0.404, 0.8049, 0.2348], ["O", 0.4424, 0.5192, 0.906]]}, "structure_after_r2scan": {"lattice_angstrom": [[10.968, -0.034, -0.007], [-0.034, 10.991, -0.158], [-0.007, -0.158, 11.238]], "sites_fractional": [["O", 0.8429, 0.6494, 0.2505], ["Er", 0.6771, 0.1777, 0.0343], ["Er", 0.0127, 0.741, 0.2855], ["O", 0.9543, 0.8078, 0.9753], ["O", 0.5808, 0.1483, 0.4954], ["O", 0.4219, 0.9588, 0.7206], ["O", 0.1928, 0.0452, 0.5717], ["Er", 0.1367, 0.6006, 0.7551], ["O", 0.4718, 0.7907, 0.9606], ["O", 0.9689, 0.349, 0.2935], ["Nb", 0.7698, 0.8996, 0.5245], ["O", 0.9522, 0.6817, 0.7056], ["O", 0.2675, 0.58, 0.4622], ["O", 0.7694, 0.0055, 0.9041], ["O", 0.6399, 0.2292, 0.7314], ["Er", 0.8014, 0.0942, 0.7363], ["O", 0.1499, 0.7826, 0.1181], ["O", 0.5362, 0.0347, 0.9818], ["Er", 0.5824, 0.8987, 0.8363], ["O", 0.7941, 0.4996, 0.9389], ["O", 0.1182, 0.9044, 0.8128], ["Er", 0.4107, 0.4435, 0.4535], ["O", 0.0931, 0.1978, 0.757], ["O", 0.3281, 0.5937, 0.7179], ["Nb", 0.8737, 0.9448, 0.0265], ["O", 0.4009, 0.035, 0.188], ["O", 0.3747, 0.1792, 0.6522], ["O", 0.3552, 0.5565, 0.1763], ["Nb", 0.3667, 0.1381, 0.0421], ["O", 0.7324, 0.2449, 0.353], ["Er", 0.5255, 0.4539, 0.1172], ["Nb", 0.9724, 0.442, 0.9641], ["O", 0.5044, 0.39, 0.6004], ["O", 0.2017, 0.7882, 0.3682], ["O", 0.7433, 0.4785, 0.4175], ["O", 0.6977, 0.8613, 0.3524], ["O", 0.7219, 0.365, 0.141], ["Er", 0.4635, 0.319, 0.7731], ["O", 0.736, 0.8706, 0.1076], ["O", 0.8252, 0.2312, 0.8906], ["O", 0.2408, 0.7079, 0.9097], ["Nb", 0.7443, 0.3645, 0.8254], ["Er", 0.2484, 0.0597, 0.7686], ["O", 0.2519, 0.3297, 0.4191], ["O", 0.8438, 0.1068, 0.1334], ["Nb", 0.8002, 0.3786, 0.2887], ["Er", 0.7837, 0.6653, 0.0593], ["O", 0.8128, 0.0464, 0.4329], ["Nb", 0.4116, 0.6606, 0.8597], ["Nb", 0.0161, 0.7709, 0.5778], ["O", 0.8502, 0.2604, 0.6438], ["Er", 0.378, 0.733, 0.5813], ["O", 0.0461, 0.2566, 0.5078], ["O", 0.6192, 0.6228, 0.1582], ["Nb", 0.0184, 0.3119, 0.6717], ["Nb", 0.4642, 0.0524, 0.5741], ["O", 0.4712, 0.642, 0.4165], ["O", 0.9283, 0.9178, 0.2165], ["O", 0.0423, 0.0179, 0.0323], ["O", 0.1336, 0.4824, 0.9116], ["Nb", 0.1442, 0.8786, 0.9712], ["Er", 0.0435, 0.1719, 0.1684], ["O", 0.0023, 0.3135, 0.0526], ["Nb", 0.7842, 0.9951, 0.2753], ["O", 0.4224, 0.905, 0.4866], ["Er", 0.6798, 0.3205, 0.5458], ["O", 0.5153, 0.3825, 0.3074], ["Er", 0.102, 0.464, 0.4206], ["Er", 0.1883, 0.5933, 0.0715], ["O", 0.9385, 0.85, 0.4469], ["Er", 0.6736, 0.6571, 0.3481], ["Er", 0.7499, 0.6571, 0.7248], ["Er", 0.5159, 0.1865, 0.3042], ["O", 0.8848, 0.9197, 0.652], ["O", 0.1445, 0.5808, 0.264], ["O", 0.7257, 0.7344, 0.5454], ["O", 0.0114, 0.6369, 0.4727], ["Er", 0.3033, 0.9477, 0.3287], ["O", 0.1788, 0.7602, 0.6229], ["O", 0.9819, 0.5773, 0.0665], ["Nb", 0.1912, 0.1672, 0.4618], ["O", 0.352, 0.2008, 0.8855], ["O", 0.2303, 0.2017, 0.1101], ["O", 0.605, 0.3479, 0.9253], ["O", 0.5215, 0.721, 0.7329], ["Er", 0.529, 0.891, 0.1252], ["O", 0.6543, 0.9765, 0.6413], ["O", 0.2794, 0.985, 0.9706], ["O", 0.1135, 0.4493, 0.6281], ["O", 0.7153, 0.75, 0.8834], ["O", 0.4926, 0.2449, 0.1077], ["O", 0.3669, 0.1175, 0.4221], ["O", 0.9378, 0.4229, 0.7892], ["Nb", 0.3137, 0.6623, 0.3116], ["O", 0.7115, 0.4674, 0.6956], ["O", 0.1409, 0.0865, 0.323], ["O", 0.6348, 0.0579, 0.2121], ["O", 0.4059, 0.7966, 0.2468], ["O", 0.4399, 0.5163, 0.9308]]}, "run_times": ["r²SCAN and HSE06 on the channel's crystal in our DFT code (4 atoms): 11 s on 16 vCPUs (Intel Xeon).", "melt, quench and vibrations of the glass with PET-MAD, 6 runs (99 atoms): 992 to 2,217 s each on 4 vCPUs (AMD EPYC, Intel Xeon).", "r²SCAN relaxation of the glass in our DFT code, 6 runs (99 atoms): 224 to 645 s each on 16 vCPUs (AMD EPYC, Intel Xeon).", "levels of the glass in our DFT code, once with HSE06 and twice with dielectric-dependent PBE0, 6 runs (99 atoms): 274 to 378 s each on 16 vCPUs (AMD EPYC).", "melt and quench of the insulator on the channel with PET-MAD, 10 runs (281 atoms): 888 to 5,914 s each on 16 vCPUs (AMD EPYC, Intel Xeon).", "r²SCAN relaxation of the stack in our DFT code, 10 runs (371 atoms): 535 to 1,474 s each on 16 vCPUs (AMD EPYC, Intel Xeon)."]}